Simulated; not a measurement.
{"material": "ScIn₃ on AlGaN₂(0001)", "family": "contacts to nitride semiconductors", "design": {"semiconductor": "AlGaN2", "face": "(0001)", "contact": "ScIn3"}, "name": "ScIn₃ on AlGaN₂(0001)", "semiconductor": "AlGaN2", "semiconductor_face": "(0001)", "contact": "ScIn3", "contact_structure": "relaxed from COD 1539387", "contact_space_group": "Pm-3m", "spin": "none, so any magnetic order is left out", "terminating_element": null, "segregated_element": null, "method": "Periodic cells of alternating semiconductor and contact, each with two interfaces and its own orientation of the contact, which takes the strain. The learned potential PET-MAD chose each cell's endings and arrangement. Our DFT code then relaxed all but the semiconductor's middle in r²SCAN (PAW, 480 eV). A barrier joins r²SCAN's Fermi level to the bulk's HSE06 band edges through the electrostatic potential in that middle, with spin–orbit coupling in the valence edge. It is the named face's, and the interface energy is the mean of that face's and the opposite one's. The interface energy is against the bulk semiconductor and the strained contact, whose strain energy is the learned potential's, at the chemical potentials given, which are in the middle of any range that is left free, and against the pure element for any added atoms. That with no reservoir has each cell at the potentials that favour it least, of those that the two crystals allow with the difference between the two mixed elements held as given. A relaxation has settled once its forces are under 0.12 eV/Å and the next step promises under 0.03 eV, or once they are under 0.35 eV/Å and two steps have gained under 0.03 eV.", "check_against_measurements": {"summary": "This method failed its comparison with measurements on such contacts. Against published electron barriers of 13 contacts on GaN and AlN, it was 1.16 eV off (root mean square), though studies of n-type and p-type layers differ by more than that among themselves. Within one study, the difference between two contacts was 1.00 eV off, which is worse than the 0.42 eV of predicting none. AlGaN₂, BN, most compounds and interface energies are unchecked. That comparison came before the search was made to favour stoichiometric faces, and a rerun of most of its cases was still worse than predicting none. The calculated gaps of GaN and AlN are 3.15 and 5.61 eV, against a measured 3.43 (Liu et al., MRS Proceedings) and 6.02 (Physical Review B 82, 075208, 2010). So these values are this method's, and aren't known to be a real contact's.", "properties": {}}, "notes": ["across this face the ordered alloy is a stack of pure planes, and each face is tried with only three of its four endings, so which parent compound's layer the contact meets, and a surplus of up to a plane, needn't be a preference", "on this polar face the barrier is rough, as the potential's slope in the semiconductor's middle is followed in a straight line to the face", "every interface is clean and at 0 K; the search lets the outer 3 to 4 Å of each crystal mix, which for a reactive metal can take up most or all of the contact, as that may be only 11 Å thick", "the search is short and can miss the lowest arrangement, and the barriers have no image lowering or band bending", "the k-mesh is shifted to leave out the zone's centre, so states at a band's very edge aren't sampled; a negative barrier means that the Fermi level lies in the band, and its size is rough", "VASP supplied the band edges' small steps from the k-mesh to the true extrema, and the spin–orbit shift", "the two mixed elements' chemical potentials differ as the energies of formation of AlN and GaN do, or as nearly as the contact allows", "in choosing the cells, any more or less N than a stoichiometric face has was priced at whichever end of the semiconductor's range of chemical potentials favours it least", "AlGaN₂ is an ordered crystal, which stands for the alloy with equal parts", "the search could add or remove outer atoms, so the element that meets the contact needn't be the one that usually ends this face"], "caution": "Some of these results are doubtful; see the notes after them.", "electron_barrier_eV": 1.79, "hole_barrier_eV": 2.39, "hse06_band_gap_eV": 4.18, "interface_energy_J_per_m2": 0.5, "interface_energy_with_no_reservoir_J_per_m2": 0.9, "values_are": "means over the cells", "cells_without_a_result": 0, "barrier_standard_error_eV": 0.19, "barrier_standard_error_is": "from the 0.27 eV by which such a contact's cells usually scatter", "chemical_potentials_against_the_elements_eV": {"Al": -2.6, "Ga": -0.65, "N": -0.65, "Sc": -0.81, "In": -0.27}, "cells": [{"contact_face": "(111)", "contact_strains_percent": [-0.9, -0.9], "area_angstrom2": 34.3, "formula": "Al16Ga19In16N37Sc8", "electron_barrier_eV": 1.94, "hole_barrier_eV": 2.24, "interface_energy_J_per_m2": 0.15, "rough_electron_barrier_at_the_opposite_face_eV": 0.86, "k_mesh": [6, 6, 1], "largest_force_eV_per_angstrom": 0.103, "relaxation_settled": true, "thickest_mixed_layer_angstrom": 1.2, "contact_atoms": 24, "contact_atoms_over_3.6_angstrom_from_the_semiconductors": 15, "structure_from_the_learned_potential": {"lattice_angstrom": [[6.291, 0.0, 0.0], [-3.145, 5.448, 0.0], [-2.116, 0.999, 39.357]], "species": ["In", "In", "In", "Sc", "In", "N", "Sc", "Sc", "N", "N", "N", "N", "Ga", "Ga", "Ga", "Ga", "N", "N", "N", "N", "Al", "Al", "Al", "Al", "N", "N", "N", "N", "Ga", "Ga", "Ga", "Ga", "N", "N", "N", "N", "Al", "Al", "Al", "Al", "N", "N", "N", "N", "Ga", "Ga", "Ga", "Ga", "N", "N", "N", "N", "Al", "Al", "Al", "Al", "N", "N", "N", "N", "Ga", "Ga", "Ga", "Ga", "Al", "N", "N", "N", "N", "Al", "Al", "Al", "N", "N", "N", "Ga", "Ga", "Ga", "Sc", "N", "Sc", "In", "In", "In", "In", "Sc", "In", "In", "Sc", "In", "In", "In", "Sc", "In", "In", "In"], "cartesian_positions_angstrom": [[-0.071, 1.384, -15.568], [3.198, 1.382, -15.584], [-1.582, 4.019, -15.158], [1.562, 4.084, -15.166], [1.585, 0.902, -13.18], [1.568, 4.284, -13.248], [3.072, 3.871, -12.038], [0.067, 3.869, -12.034], [-1.574, 2.794, -10.708], [1.571, 2.798, -10.653], [3.142, 5.378, -10.501], [0.0, 5.379, -10.501], [-0.016, 1.776, -9.958], [3.161, 1.777, -9.958], [-1.574, 4.558, -9.748], [1.572, 4.58, -9.718], [-0.002, 1.817, -7.972], [3.148, 1.817, -7.972], [-1.573, 4.538, -7.846], [1.573, 4.541, -7.829], [1.573, 2.706, -7.33], [4.718, 2.709, -7.325], [0.003, 0.017, -7.292], [3.142, 0.017, -7.292], [0.0, 0.008, -5.424], [-1.574, 2.717, -5.444], [3.143, 0.008, -5.424], [1.572, 2.716, -5.447], [1.572, 4.538, -4.758], [3.144, 1.82, -4.748], [-1.574, 4.538, -4.756], [-0.001, 1.82, -4.748], [1.573, 4.54, -2.798], [3.145, 1.816, -2.798], [-1.573, 4.54, -2.798], [0.0, 1.816, -2.798], [0.0, 0.0, -2.226], [-1.573, 2.724, -2.226], [3.145, 0.0, -2.226], [1.573, 2.724, -2.226], [0.0, 0.0, -0.334], [-1.573, 2.724, -0.334], [3.145, 0.0, -0.334], [1.573, 2.724, -0.334], [1.573, 4.54, 0.334], [3.145, 1.816, 0.334], [-1.573, 4.54, 0.334], [0.0, 1.816, 0.334], [1.573, 4.54, 2.3], [3.145, 1.816, 2.3], [-1.573, 4.54, 2.3], [0.0, 1.816, 2.3], [0.0, 0.0, 2.872], [-1.573, 2.724, 2.872], [3.145, 0.0, 2.872], [1.573, 2.724, 2.872], [0.005, -0.003, 4.775], [-1.573, 2.731, 4.775], [3.138, -0.005, 4.775], [1.573, 2.725, 4.836], [1.572, 4.575, 5.397], [3.175, 1.799, 5.395], [-1.574, 4.54, 5.443], [-0.028, 1.8, 5.395], [1.575, 2.724, 7.557], [-0.009, 1.809, 7.41], [-1.576, 4.537, 7.41], [1.57, 4.557, 7.418], [3.16, 1.803, 7.419], [-3.135, 5.445, 8.012], [-0.019, 5.436, 8.003], [-1.569, 2.734, 8.013], [3.153, 5.448, 9.875], [-0.045, 5.424, 9.89], [-1.566, 2.736, 9.878], [3.284, 1.744, 10.671], [-1.614, 4.521, 10.642], [1.578, 4.696, 10.677], [-0.042, 1.79, 10.95], [1.752, 2.827, 10.948], [2.242, 3.098, 13.064], [4.04, 0.508, 13.247], [0.912, 0.373, 13.46], [-0.775, 3.278, 13.489], [2.532, 5.095, 15.956], [-0.584, 5.108, 16.08], [1.01, 2.399, 15.996], [4.104, 2.371, 15.995], [2.609, 3.327, 18.694], [1.003, 0.603, 18.599], [-0.547, 3.336, 18.664], [4.173, 0.593, 18.62], [-0.55, 1.483, 21.158], [1.031, 4.235, 21.337], [2.593, 1.447, 21.251], [-2.139, 4.233, 21.349]]}, "structure_relaxed_in_r2scan": {"lattice_angstrom": [[6.291, 0.0, 0.0], [-3.145, 5.448, 0.0], [-1.943, 1.083, 39.238]], "species": ["In", "In", "In", "Sc", "In", "N", "Sc", "Sc", "N", "N", "N", "N", "Ga", "Ga", "Ga", "Ga", "N", "N", "N", "N", "Al", "Al", "Al", "Al", "N", "N", "N", "N", "Ga", "Ga", "Ga", "Ga", "N", "N", "N", "N", "Al", "Al", "Al", "Al", "N", "N", "N", "N", "Ga", "Ga", "Ga", "Ga", "N", "N", "N", "N", "Al", "Al", "Al", "Al", "N", "N", "N", "N", "Ga", "Ga", "Ga", "Ga", "Al", "N", "N", "N", "N", "Al", "Al", "Al", "N", "N", "N", "Ga", "Ga", "Ga", "Sc", "N", "Sc", "In", "In", "In", "In", "Sc", "In", "In", "Sc", "In", "In", "In", "Sc", "In", "In", "In"], "cartesian_positions_angstrom": [[-0.051, 1.394, -15.566], [3.25, 1.391, -15.517], [-1.558, 3.982, -15.148], [1.597, 4.102, -15.19], [1.566, 0.917, -13.232], [1.581, 4.241, -13.246], [3.102, 3.894, -12.076], [0.063, 3.897, -12.073], [-1.565, 2.811, -10.679], [1.58, 2.816, -10.619], [3.147, 5.39, -10.486], [0.013, 5.391, -10.486], [-0.005, 1.789, -9.97], [3.164, 1.79, -9.969], [-1.566, 4.572, -9.753], [1.58, 4.587, -9.723], [0.002, 1.82, -7.96], [3.153, 1.82, -7.96], [-1.568, 4.541, -7.837], [1.577, 4.544, -7.817], [1.577, 2.71, -7.332], [4.723, 2.712, -7.329], [0.007, 0.019, -7.296], [3.148, 0.019, -7.296], [0.004, 0.009, -5.416], [-1.57, 2.718, -5.436], [3.147, 0.009, -5.416], [1.575, 2.716, -5.438], [1.575, 4.538, -4.761], [3.148, 1.82, -4.75], [-1.57, 4.538, -4.758], [0.003, 1.82, -4.75], [1.573, 4.54, -2.798], [3.145, 1.816, -2.798], [-1.573, 4.54, -2.798], [0.0, 1.816, -2.798], [0.0, 0.0, -2.226], [-1.573, 2.724, -2.226], [3.145, 0.0, -2.226], [1.573, 2.724, -2.226], [0.0, 0.0, -0.334], [-1.573, 2.724, -0.334], [3.145, 0.0, -0.334], [1.573, 2.724, -0.334], [1.573, 4.54, 0.334], [3.145, 1.816, 0.334], [-1.573, 4.54, 0.334], [0.0, 1.816, 0.334], [1.573, 4.54, 2.3], [3.145, 1.816, 2.3], [-1.573, 4.54, 2.3], [0.0, 1.816, 2.3], [0.0, 0.0, 2.872], [-1.573, 2.724, 2.872], [3.145, 0.0, 2.872], [1.573, 2.724, 2.872], [-0.02, -0.01, 4.764], [-1.593, 2.715, 4.764], [3.126, -0.009, 4.761], [1.554, 2.715, 4.763], [1.548, 4.53, 5.43], [3.123, 1.804, 5.43], [-1.593, 4.53, 5.429], [-0.021, 1.806, 5.429], [1.531, 2.704, 7.965], [-0.042, 1.795, 7.388], [-1.613, 4.52, 7.389], [1.522, 4.522, 7.392], [3.101, 1.79, 7.39], [-3.192, 5.422, 7.958], [-0.049, 5.427, 7.981], [-1.621, 2.702, 7.96], [3.077, 5.386, 9.838], [-0.075, 5.419, 9.897], [-1.658, 2.701, 9.839], [3.08, 1.803, 10.601], [-1.662, 4.492, 10.566], [1.511, 4.504, 10.57], [-0.07, 1.776, 10.74], [1.524, 2.703, 9.852], [2.894, 3.414, 13.304], [4.439, 0.695, 13.208], [1.354, 0.676, 13.292], [-0.26, 3.487, 13.32], [2.854, 5.229, 15.88], [-0.289, 5.251, 15.958], [1.291, 2.53, 15.933], [4.44, 2.508, 15.908], [2.807, 3.428, 18.65], [1.222, 0.702, 18.506], [-0.339, 3.455, 18.577], [4.384, 0.695, 18.522], [-0.348, 1.582, 21.022], [1.247, 4.314, 21.287], [2.795, 1.514, 21.157], [-1.943, 4.323, 21.262]]}}, {"contact_face": "(111)", "contact_strains_percent": [-0.9, -0.9], "area_angstrom2": 34.3, "formula": "Al16Ga20In18N36Sc6", "electron_barrier_eV": 1.64, "hole_barrier_eV": 2.54, "interface_energy_J_per_m2": 0.85, "rough_electron_barrier_at_the_opposite_face_eV": 1.95, "k_mesh": [6, 6, 1], "largest_force_eV_per_angstrom": 0.108, "relaxation_settled": true, "thickest_mixed_layer_angstrom": 2.9, "contact_atoms": 24, "contact_atoms_over_3.6_angstrom_from_the_semiconductors": 13, "structure_from_the_learned_potential": {"lattice_angstrom": [[6.291, 0.0, 0.0], [-3.145, 5.448, 0.0], [1.594, -2.436, 39.143]], "species": ["In", "In", "In", "Sc", "Sc", "In", "In", "In", "N", "N", "N", "N", "Ga", "Ga", "Ga", "Ga", "N", "N", "N", "N", "Al", "Al", "Al", "Al", "N", "N", "N", "N", "Ga", "Ga", "Ga", "Ga", "N", "N", "N", "N", "Al", "Al", "Al", "Al", "N", "N", "N", "N", "Ga", "Ga", "Ga", "Ga", "N", "N", "N", "N", "Al", "Al", "Al", "Al", "N", "N", "N", "N", "Ga", "Ga", "Ga", "Ga", "N", "N", "N", "N", "Al", "Al", "Al", "Al", "N", "N", "N", "N", "Ga", "Ga", "Ga", "Sc", "In", "In", "In", "Ga", "Sc", "In", "In", "In", "In", "Sc", "In", "In", "In", "Sc", "In", "In"], "cartesian_positions_angstrom": [[0.001, 3.627, -15.373], [4.714, 0.904, -15.376], [1.577, 0.904, -15.373], [3.148, 3.627, -15.274], [3.147, -0.006, -12.724], [-0.001, 0.019, -12.695], [1.552, 2.705, -12.694], [-1.559, 2.708, -12.69], [3.144, -0.002, -10.623], [1.571, 2.723, -10.467], [6.29, -0.001, -10.467], [4.716, 2.723, -10.465], [1.561, 4.545, -9.862], [-1.562, 4.546, -9.861], [3.144, 1.802, -9.861], [-0.001, 1.815, -9.833], [-1.566, 4.543, -7.901], [1.566, 4.543, -7.902], [3.145, 1.808, -7.901], [0.0, 1.815, -7.881], [4.717, 2.724, -7.32], [1.573, 2.724, -7.32], [3.145, 5.446, -7.32], [0.0, 5.447, -7.308], [-0.001, -0.002, -5.43], [-1.575, 2.725, -5.43], [3.144, 0.0, -5.424], [1.573, 2.725, -5.43], [1.573, 4.54, -4.758], [3.145, 1.818, -4.758], [-1.575, 4.54, -4.758], [-0.001, 1.816, -4.762], [1.573, 4.54, -2.798], [3.145, 1.816, -2.798], [-1.573, 4.54, -2.798], [0.0, 1.816, -2.798], [0.0, 0.0, -2.226], [-1.573, 2.724, -2.226], [3.145, 0.0, -2.226], [1.573, 2.724, -2.226], [0.0, 0.0, -0.334], [-1.573, 2.724, -0.334], [3.145, 0.0, -0.334], [1.573, 2.724, -0.334], [1.573, 4.54, 0.334], [3.145, 1.816, 0.334], [-1.573, 4.54, 0.334], [0.0, 1.816, 0.334], [1.573, 4.54, 2.3], [3.145, 1.816, 2.3], [-1.573, 4.54, 2.3], [0.0, 1.816, 2.3], [0.0, 0.0, 2.872], [-1.573, 2.724, 2.872], [3.145, 0.0, 2.872], [1.573, 2.724, 2.872], [-0.002, 0.001, 4.771], [-1.573, 2.724, 4.77], [3.144, 0.003, 4.771], [1.572, 2.725, 4.774], [1.571, 4.543, 5.422], [3.146, 1.818, 5.424], [-1.573, 4.541, 5.422], [-0.002, 1.817, 5.424], [-1.572, 4.54, 7.396], [1.57, 4.544, 7.399], [-0.0, 1.814, 7.4], [3.148, 1.818, 7.401], [1.572, 2.726, 7.938], [3.139, 0.001, 7.96], [-3.142, 5.444, 7.959], [-1.57, 2.73, 7.964], [1.571, 2.73, 9.847], [3.137, 5.443, 9.864], [3.14, 0.012, 9.868], [-1.563, 2.719, 9.873], [1.564, 4.545, 10.495], [3.144, 1.827, 10.503], [0.009, 1.809, 10.505], [-1.575, 4.543, 10.822], [0.075, 1.702, 13.235], [3.21, 1.949, 13.241], [1.452, 4.654, 13.256], [-1.487, 4.311, 13.695], [4.75, 1.209, 15.941], [1.606, 1.168, 15.803], [3.132, 3.902, 15.923], [0.072, 3.895, 15.974], [-1.561, 2.997, 18.558], [1.595, 2.999, 18.535], [3.158, 0.289, 18.536], [0.029, 0.288, 18.536], [1.593, 4.836, 21.144], [-1.548, 4.823, 21.137], [0.017, 2.098, 21.163], [3.166, 2.101, 21.17]]}, "structure_relaxed_in_r2scan": {"lattice_angstrom": [[6.291, 0.0, 0.0], [-3.145, 5.448, 0.0], [1.586, -2.44, 39.143]], "species": ["In", "In", "In", "Sc", "Sc", "In", "In", "In", "N", "N", "N", "N", "Ga", "Ga", "Ga", "Ga", "N", "N", "N", "N", "Al", "Al", "Al", "Al", "N", "N", "N", "N", "Ga", "Ga", "Ga", "Ga", "N", "N", "N", "N", "Al", "Al", "Al", "Al", "N", "N", "N", "N", "Ga", "Ga", "Ga", "Ga", "N", "N", "N", "N", "Al", "Al", "Al", "Al", "N", "N", "N", "N", "Ga", "Ga", "Ga", "Ga", "N", "N", "N", "N", "Al", "Al", "Al", "Al", "N", "N", "N", "N", "Ga", "Ga", "Ga", "Sc", "In", "In", "In", "Ga", "Sc", "In", "In", "In", "In", "Sc", "In", "In", "In", "Sc", "In", "In"], "cartesian_positions_angstrom": [[0.003, 3.622, -15.35], [4.711, 0.89, -15.359], [1.585, 0.893, -15.366], [3.148, 3.623, -15.2], [3.15, -0.005, -12.703], [0.018, 0.008, -12.677], [1.575, 2.699, -12.675], [-1.568, 2.715, -12.682], [3.146, -0.002, -10.615], [1.569, 2.724, -10.461], [6.288, -0.0, -10.461], [4.718, 2.723, -10.467], [1.563, 4.544, -9.858], [-1.565, 4.545, -9.861], [3.144, 1.804, -9.862], [-0.002, 1.815, -9.836], [-1.566, 4.543, -7.894], [1.565, 4.543, -7.892], [3.145, 1.808, -7.895], [-0.001, 1.816, -7.877], [4.717, 2.724, -7.319], [1.572, 2.723, -7.319], [3.145, 5.447, -7.319], [-0.001, 5.447, -7.306], [-0.0, -0.002, -5.425], [-1.574, 2.724, -5.425], [3.145, -0.0, -5.417], [1.574, 2.724, -5.425], [1.573, 4.539, -4.759], [3.145, 1.817, -4.758], [-1.574, 4.539, -4.758], [-0.0, 1.816, -4.762], [1.573, 4.54, -2.798], [3.145, 1.816, -2.798], [-1.573, 4.54, -2.798], [0.0, 1.816, -2.798], [0.0, 0.0, -2.226], [-1.573, 2.724, -2.226], [3.145, 0.0, -2.226], [1.573, 2.724, -2.226], [0.0, 0.0, -0.334], [-1.573, 2.724, -0.334], [3.145, 0.0, -0.334], [1.573, 2.724, -0.334], [1.573, 4.54, 0.334], [3.145, 1.816, 0.334], [-1.573, 4.54, 0.334], [0.0, 1.816, 0.334], [1.573, 4.54, 2.3], [3.145, 1.816, 2.3], [-1.573, 4.54, 2.3], [0.0, 1.816, 2.3], [0.0, 0.0, 2.872], [-1.573, 2.724, 2.872], [3.145, 0.0, 2.872], [1.573, 2.724, 2.872], [0.001, 0.002, 4.767], [-1.571, 2.726, 4.767], [3.147, 0.002, 4.767], [1.574, 2.726, 4.768], [1.575, 4.543, 5.424], [3.148, 1.818, 5.424], [-1.571, 4.542, 5.424], [0.001, 1.818, 5.424], [-1.569, 4.545, 7.387], [1.578, 4.546, 7.39], [0.004, 1.822, 7.39], [3.15, 1.82, 7.39], [1.578, 2.73, 7.945], [3.148, 0.003, 7.96], [-3.138, 5.454, 7.96], [-1.569, 2.731, 7.961], [1.583, 2.734, 9.843], [3.147, 5.466, 9.853], [3.159, 0.008, 9.854], [-1.568, 2.725, 9.855], [1.584, 4.548, 10.521], [3.151, 1.821, 10.53], [0.011, 1.83, 10.531], [-1.566, 4.548, 10.795], [-0.002, 1.902, 13.261], [3.16, 1.809, 13.254], [1.659, 4.619, 13.262], [-1.506, 4.452, 13.694], [4.714, 1.154, 16.009], [1.568, 1.134, 15.871], [3.128, 3.86, 15.954], [0.051, 3.848, 15.961], [-1.568, 2.958, 18.58], [1.578, 2.976, 18.601], [3.14, 0.258, 18.556], [0.008, 0.253, 18.555], [1.576, 4.833, 21.211], [-1.578, 4.818, 21.119], [-0.005, 2.088, 21.226], [3.153, 2.083, 21.229]]}}], "notes_on_the_results": {"notes": ["in 1 of its 2 cells the two crystals have mixed, so the interface isn't abrupt: the barrier there is that of the mixed layer found, and not of the contact's own crystal and face, and the interface energy includes the heat of that reaction, as far as this thin cell and short search let it go", "the search could add or remove atoms at the chemical potentials given, as if from a reservoir, and the interface energy includes what that gained; had the two crystals been their only source, with pure elements left over or the alloy's proportions shifted, the same cells would give 0.90 J/m², or less if those elements reacted in turn"]}, "run_times": ["structure search with the learned potential PET-MAD, 2 runs (96 atoms): 452 to 500 s each on 16 vCPUs (AMD EPYC).", "r²SCAN relaxation in our DFT code, 2 runs (96 atoms): 420 to 699 s each on 16 vCPUs (AMD EPYC, Intel Xeon).", "r²SCAN single point in our DFT code (96 atoms): 270 s on 16 vCPUs (AMD EPYC).", "r²SCAN single point in our DFT code (96 atoms): 158 s on 16 vCPUs (Intel Xeon)."]}